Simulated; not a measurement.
{"formula": "MnRuBe4", "space_group": "F-43m", "property": "Mössbauer parameters", "of": {"nucleus": "99Ru"}, "method": {"name": "r²SCAN", "program": "dft", "known_error": "In our tests its isomer shifts missed 11 measured ones by 0.06 mm/s on average, of a range of 1.9."}, "notes": ["The parameters are for atoms at rest. Velocities are for the γ ray of 89.4 keV.", "The hyperfine field rests on the calculated magnetic order, leaves out its orbital and dipolar parts, which can be as large, and isn't given as a value. In our tests on two oxides, with parallel spins, it was 0.9 and 2.9 times the measured one.", "The isomer shift is against Ru metal, from the density at the nucleus by a straight line that is fitted to the measured shifts of 11 sites. Four of those are complex ions, which we calculated in salts of our own choice.", "The remaining notes are on the crystal's structure and ground state.", "r²SCAN can give a metal moments that are too large, or that the real one lacks, and can choose the wrong order."], "structure": {"cell": {"a": 6.078}, "sites": [["Mn", "4a", 0, 0, 0], ["Ru", "4c", 0.25, 0.25, 0.25], ["Be", "16e", 0.6247, 0.6247, 0.6247]], "relaxed_in": "r²SCAN", "starting_structure": "a calculated one from the Alexandria database"}, "values": {"sites": {"Ru": {"isomer_shift_mm_per_s": -0.18, "quadrupole_coupling_mm_per_s": 0, "contact_hyperfine_field_T": null}}}, "ground_state": {"method": "r²SCAN", "program": "dft", "energy_above_hull_meV_per_atom": 0, "magnetic_order": "ferromagnetic"}, "notes_on_the_results": {"notes": ["At Ru the calculation gives a contact hyperfine field of −33.3 T, counted as positive along the crystal's net spin moment.", "By Löwdin's projections, Ru's d orbitals hold 7.26 electrons. These counts move charge from anions to cations, so they compare only between sites with like neighbours, and to about 0.03 electron."]}, "run_times": {"this_property": ["r²SCAN single point with electric field gradients, 2 runs (6 atoms, spin-polarised): 55 s (15×15×15 k-mesh) and 1.7 min (19×19×19 k-mesh) on 4 vCPUs (Intel Xeon).", "r²SCAN single point (6 atoms, 12×12×12 k-mesh, spin-polarised): 37 s on 4 vCPUs (Intel Xeon).", "Together these used 13 vCPU-minutes."]}}